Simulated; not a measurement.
{"formula": "Tl2Cr2USe6", "space_group": "C2/m", "property": "band gap", "method": {"name": "HSE06, without phonons or spin–orbit coupling", "program": "dft", "known_error": "We have no test on such magnets, and in our tests on four magnetic dioxides of actinides HSE06 missed the measured gap by 0.3 eV on average."}, "notes": ["The least direct gap is taken within one spin.", "Spin–orbit coupling, which is left out, may narrow or close this gap.", "In our tests on 202 insulators with thallium, it took 0.15 eV off the gap in the median, and up to 1.0.", "HSE06's band edges were sought on its k-mesh, at points where the ground state's bands lie at or near their edges, and where its own levels pointed to a narrower gap. So a place that symmetry doesn't fix is usually taken from those bands, and is only rough.", "HSE06 can open a false gap in a magnetic chalcogenide, pnictide or intermetallic compound of V, Cr, Fe, Co or Ni that is really a metal, or make a real gap far too wide: in one of our tests three times the measured one.", "HSE06 with spin–orbit coupling isn't set up here for magnets.", "Coordinates of k are in the reciprocal axes of the conventional cell.", "The remaining notes are on the crystal's structure and ground state.", "A partly filled 5f shell has several states in r²SCAN, and a calculation can end in one that is up to 0.1 eV per atom above the lowest, with another gap and another ranking of the magnetic orders.", "The ground state's moments on uranium are the spins alone, without the orbital moments that spin–orbit coupling brings. The real moments on uranium, and their order, may be quite different, or they may vanish.", "r²SCAN puts the filled 5f levels of uranium too high and the empty ones too low, so the real gap may be much wider than r²SCAN's.", "r²SCAN+rVV10 can choose the wrong magnetic order, or give one to a crystal that really has none."], "structure": {"cell": {"a": 6.538, "b": 11.518, "c": 8.007, "beta": 104.69}, "sites": [["Tl", "4g", 0, 0.1562, 0], ["Cr", "4h", 0, 0.3331, 0.5], ["U", "2c", 0, 0, 0.5], ["Se", "4i", 0.3055, 0, 0.3085], ["Se", "8j", 0.2383, 0.1806, 0.6914]], "relaxed_in": "r²SCAN+rVV10", "starting_structure": "a calculated one from the Alexandria database"}, "values": {"band_gap_eV": 0.99, "gap_type": "indirect", "valence_top_at": "zone-boundary point k = (0, 0, 0.5)", "conduction_bottom_at": "near k = (0.35, 0.98, −0.18)", "least_direct_gap_eV": 1.17, "least_direct_gap_at": "near k = (0.36, 0.99, −0.22)", "band_gap_with_spin_orbit_eV": null}, "ground_state": {"method": "r²SCAN+rVV10", "program": "dft", "energy_above_hull_meV_per_atom": 29, "band_gap_eV": 0.09, "band_gap_with_spin_orbit_eV": 0.0, "magnetic_order": "ferromagnetic"}, "notes_on_the_results": {"notes": ["Both edges belong to the majority spin."]}, "run_times": {"this_property": ["HSE06 single point with band energies, 2 runs (11 atoms, 30 k-points, bands at 7 k-points, spin-polarised): 9.3 to 13 min each on 16 vCPUs (Intel Xeon).", "PBEsol+U single point, 2 runs (11 atoms, 12 k-points, spin-polarised): 25 s to 4.9 min each on 4 vCPUs (Intel Xeon).", "PBEsol+U search for the lowest filling of the orbitals (11 atoms, 12 k-points, spin-polarised, light settings): 5.9 min on 4 vCPUs (Intel Xeon).", "Together these used 6.6 vCPU-hours."]}}